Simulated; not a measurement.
{"title": "Diffusion of W through TiSi, by Ti vacancies", "series": ["Guests in TiSi, on the Ti site", "W in silicides, on a metal's site"], "method": "Plane-wave PAW DFT in our DFT code, in a neutral periodic cell of the ideal crystal, of fixed size, at 0 K, with no zero-point energy or spin–orbit coupling. The learned potential PET-MAD-S 1.6 proposed starting structures, and gives none of the values. r²SCAN relaxed them with quicker settings: a 2×2×2 k-mesh, a smearing of 0.2 eV, coarser grids, larger cores for a host's late metals, and plane waves that fade out around 390 eV. r²SCAN's energies are single points at those structures, on a 6×6×5 mesh (interpolated from a coarser one) with that cutoff at 390 eV and a search for lower electronic and magnetic states, and are extrapolated from a smearing of 0.1 eV to none. PBEsol, RPBE and optB86b-vdW gave single points on the coarse mesh, with spin only where r²SCAN has moments and with those structures stretched to each one's own lattice, and take r²SCAN's correction for the mesh.", "search": "The potential found 18 forms and tried 53 paths between them. r²SCAN then made 15 relaxations, screened the saddles that could matter by single points, and made 5 climbing-image elastic bands, from bent starts. No saddle's vibrations were calculated. The search allows one vacancy, within 5.8 Å of the guest, and at most one host atom on a wrong site, so it leaves out clusters of vacancies. This is diffusion through the perfect lattice, while in a real film grain boundaries are often much faster.", "definitions": "The migration barrier is the highest saddle of the lowest path found on which the guest can travel without end, over the defect's lowest form. The pair has to travel as a whole, so the vacancy must also get round the guest, or leave it and come back. A binding energy is positive where the two attract. The activation energies are the highest saddle over the lone guest on its site, with and without the cost of making the vacancy, and hold at low temperature while few guests are paired. But where a vacancy costs less than the binding energy, most guests on these sites are paired in equilibrium, so the one with equilibrium vacancies counts from the pair, and equals the migration barrier. Clusters aren't allowed for. A guest that prefers another sort of site has to pay that difference too. A removed host atom goes to a reservoir at either of two limits. Each is where the host meets that pure element (hexagonal close-packed Ti; diamond-cubic Si) or, if that comes first, where the other element's vacancies cost nothing. Each method has its own limits, which are named as in r²SCAN. These are outer bounds, which ignore antisites, the host's other compounds and any that the guest would form. A relaxation volume is by how much the defect would swell the crystal at a fixed shape (which the bulk modulus also assumes), and directions are on the conventional cell's three axes.", "known_errors": "Against measurements, the main method's activation energies with equilibrium vacancies, taken at a pure element's chemical potential or midway between the two and not at these records' narrower limits, were 51% off on average (2.25 eV, and at worst 101% too high, for Mo in MoSi₂) for 10 cases in TiC, ZrC, NbC, NiAl, MoSi₂, TiSi₂, CoSi₂ and TiN, and 9 were too high. That misses our mark for the values. The other functionals erred alike. The cell's size and the search's limits explain a part. The rest, which wasn't tested, is probably that real samples are off stoichiometry, and diffuse by clusters of defects or along boundaries. So diffusion in a real film may be many decades faster. The barrier wasn't checked apart from the other terms. In tests, a final mesh 1.6 times as dense moved 9 barriers by 0.01 eV on average (0.4% of their size, and 0.03 eV at most), and 21 vacancies' formation energies by 0.03 eV on average (1.4% of their size, and 0.13 eV at most). Cells of twice the size moved 14 barriers by 0.09 eV on average (3.0% of their size, and 0.39 eV at most), and 12 vacancies' formation energies by 0.07 eV on average (2.3% of their size, and 0.29 eV at most). VASP in our DFT code's place moved 7 barriers by 0.01 eV on average (0.3% of their size, and 0.02 eV at most), and 4 vacancies' formation energies by 0.01 eV on average (0.3% of their size, and 0.02 eV at most). The search can miss a lower path or form. Of 53 routes that a test searched again, twice as hard and with other potentials, 4 ended with a saddle or a resting form over 0.1 eV lower, and 2 with one that much higher, by up to 23% of the barrier. Binding energies are less sure in proportion. The denser mesh moved 7 of them by 0.03 eV on average (9% of their size, and 0.06 eV at most), and the larger cells moved 10 by 0.04 eV (10%, and 0.14 eV at most).", "host": {"name": "TiSi", "structure": "FeB type", "space_group": "Pnma (62)", "r²SCAN lattice constants, Å": [6.507, 3.631, 4.99], "r²SCAN bulk modulus, GPa": 155, "supercell": "96 sites, at least 11.91 Å from their images", "formation energy, eV per atom": {"r²SCAN": -0.81, "PBEsol": -0.85, "RPBE": -0.74, "optB86b-vdW": -0.77}, "r²SCAN mean Bader charges, e": {"Ti": 1.26, "Si": -1.26}, "r²SCAN chemical potentials, in eV from the pure elements'": {"Ti-rich": {"Ti": 0.0, "Si": -1.61}, "Si-rich": {"Ti": -1.61, "Si": 0.0}}}, "values": {"migration barrier, eV": {"r²SCAN": 4.11, "PBEsol": 4.12, "RPBE": 3.79, "optB86b-vdW": 3.92}, "vacancy's formation energy, eV": {"against pure Ti": {"r²SCAN": 3.43, "PBEsol": 3.44, "RPBE": 3.09, "optB86b-vdW": 3.26}, "Ti-rich": {"r²SCAN": 3.43, "PBEsol": 3.44, "RPBE": 3.09, "optB86b-vdW": 3.26}, "Si-rich": {"r²SCAN": 1.82, "PBEsol": 1.74, "RPBE": 1.61, "optB86b-vdW": 1.71}}, "activation energy with equilibrium vacancies, eV": {"Ti-rich": {"r²SCAN": 7.26, "PBEsol": 7.29, "RPBE": 6.62, "optB86b-vdW": 6.91}, "Si-rich": {"r²SCAN": 5.65, "PBEsol": 5.58, "RPBE": 5.15, "optB86b-vdW": 5.37}}, "binding energy of the lowest pair, eV": {"r²SCAN": 0.29, "PBEsol": 0.27, "RPBE": 0.26, "optB86b-vdW": 0.27}, "activation energy at a fixed concentration of vacancies, eV": {"r²SCAN": 3.83, "PBEsol": 3.85, "RPBE": 3.53, "optB86b-vdW": 3.65}, "r²SCAN binding energy of a pair 4.72 Å apart, partly with the quicker settings, eV": 0.09, "the path's highest hop that moves the guest": {"in which": "the guest moves 3.3 Å", "its top over the lowest pair, eV": {"r²SCAN": 4.11, "PBEsol": 4.12, "RPBE": 3.79, "optB86b-vdW": 3.92}}, "directions": "That barrier is for travel along [0 1 0] or any equivalent. A vacancy that goes further than 5.8 Å from the guest wasn't tried, and might open more directions at that barrier.", "migration barrier in all three dimensions (an upper bound), eV": {"r²SCAN": 4.32, "PBEsol": 4.34, "RPBE": 3.97, "optB86b-vdW": 4.15}, "agreement": "r²SCAN, PBEsol, RPBE and optB86b-vdW put the migration barrier from 3.79 to 4.12 eV, a spread of 8% of r²SCAN's value."}, "rates": {"about": "Each is log₁₀ of a rate in s⁻¹, as ν exp(−E/kT) with that functional's energy. ν is 3.1 THz, the frequency in a sine-shaped well of the limiting hop's r²SCAN height, length and mass. That leaves out the entropy and the number of equivalent hops, which can add two or more decades, and an error of 0.1 eV is 0.75 decades at 400 °C.", "one pair's passages over the highest saddle": {"100 °C": {"r²SCAN": -43.1, "PBEsol": -43.1, "RPBE": -38.8, "optB86b-vdW": -40.5}, "400 °C": {"r²SCAN": -18.3, "PBEsol": -18.3, "RPBE": -15.9, "optB86b-vdW": -16.9}, "800 °C": {"r²SCAN": -6.8, "PBEsol": -6.8, "RPBE": -5.3, "optB86b-vdW": -5.9}}}, "the lowest form, in r²SCAN": {"form": "The guest is on a site of Ti, 0.03 Å from its centre. Empty site: Ti (3.3 Å from the guest).", "guest's nearest atoms' distances, Å": {"Si": [2.53, 2.56, 2.56, 2.56, 2.57, 2.68, 2.73], "Ti": [3.14, 3.16, 3.22, 3.23, 3.27]}, "guest's Bader charge, e": 0.19, "guest's Bader volume, Å³": 17.9, "guest's moment, μB": 0.0, "relaxation volume, Å³": -5.4, "atoms around the guest (x y z from it, Å)": "Si -0.84 0.01 -2.38; Si 1.78 1.83 0.21; Si -1.36 1.83 1.15; Si -1.40 -1.78 1.20; Si 1.83 -1.80 0.11; Si -0.70 0.08 2.58; Si 2.39 0.04 -1.33; Ti -2.26 -1.80 -1.24; Ti -2.27 1.82 -1.24; Ti 0.98 -1.81 -2.47; Ti 0.98 1.83 -2.47; Ti 0.99 -1.83 2.52; Ti -3.21 0.02 1.23"}, "the highest saddle, in r²SCAN": {"on a hop in which": "the guest moves 3.3 Å", "guest's nearest atoms' distances, Å": {"Si": [2.35, 2.38, 2.6, 2.61], "Ti": [2.63, 2.64]}, "guest's Bader charge, e": -0.07, "guest's Bader volume, Å³": 20.3, "guest's moment, μB": 0.0, "relaxation volume, Å³": 5.1, "atoms around the guest (x y z from it, Å)": "Si -0.71 0.53 2.17; Si 0.02 -1.48 -1.87; Si 2.45 0.34 0.80; Si -0.18 2.14 -1.49; Ti 1.84 0.46 -1.82; Ti 0.83 2.36 0.85; Si -0.61 0.44 -3.08; Ti -2.42 -1.36 1.96; Si -3.18 -1.27 -0.60"}, "path": {"about": "Energies here are r²SCAN's with the quicker settings, over form A, which is the lowest with the final ones. These hops can be repeated without end, and each round advances the guest by 1.82 Å along [0 1 0] on average.", "forms": {"A": {"energy, eV": 0.0, "form": "The guest is on a site of Ti, 0.03 Å from its centre. Empty site: Ti (3.3 Å from the guest)."}, "B": {"energy, eV": 0.04, "form": "The guest is on a site of Ti, 0.01 Å from its centre. Empty site: Ti (3.5 Å from the guest)."}, "C": {"energy, eV": 0.05, "form": "The guest is on a site of Ti, 0.03 Å from its centre. Empty site: Ti (3.7 Å from the guest)."}, "D": {"energy, eV": 0.02, "form": "The guest is on a site of Ti, 0.06 Å from its centre. Empty site: Ti (3.2 Å from the guest)."}}, "hops": [{"from": "A", "to": "B", "in which": "an atom of Ti moves 3.23 Å", "top, eV": 3.07}, {"from": "B", "to": "A", "in which": "an atom of Ti moves 3.23 Å", "top, eV": 3.07}, {"from": "A", "to": "C", "in which": "an atom of Ti moves 3.31 Å", "top, eV": 3.64}, {"from": "C", "to": "D", "in which": "an atom of Ti moves 3.23 Å", "top, eV": 3.13}, {"from": "D", "to": "D", "in which": "the guest moves 3.3 Å", "top, eV": 4.11}, {"from": "D", "to": "C", "in which": "an atom of Ti moves 3.23 Å", "top, eV": 3.13}, {"from": "C", "to": "A", "in which": "an atom of Ti moves 3.31 Å", "top, eV": 3.64}]}, "run_times": ["r²SCAN relaxation of the perfect supercell, in our DFT code (96 atoms): 67 s on 16 vCPUs (AMD EPYC).", "r²SCAN single points at the full cutoff, on the fine mesh with a search for lower electronic states, and on the coarse mesh, in our DFT code, 7 runs (95 to 96 atoms): 22 to 31 s each on one H100.", "single points in PBEsol, RPBE, optB86b-vdW, in our DFT code, 4 runs (95 to 96 atoms): 13 to 20 s each on one H100.", "relaxations of a reference crystal or molecule in each functional, in our DFT code, 8 runs (1 to 8 atoms): 4 to 53 s each on 8 vCPUs (AMD EPYC).", "a search for forms and paths with the learned potential PET-MAD-S 1.6, which only proposes structures (95 atoms): 578 s on 8 vCPUs (AMD EPYC).", "a stretch of the search for the lowest path, which is many r²SCAN relaxations and elastic bands, in our DFT code (95 atoms): 180 s on one H100.", "a search for single sites' forms with the learned potential PET-MAD-S 1.6, which only proposes structures, 2 runs (95 to 96 atoms): 123 to 288 s each on 4 vCPUs (AMD EPYC, Intel Xeon).", "r²SCAN relaxations of one site, in our DFT code, 2 runs (95 to 96 atoms): 77 to 176 s each on 8 vCPUs (AMD EPYC, AMD EPYC 9755)."]}